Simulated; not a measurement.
{"formula": "SrZr(AsO4)2", "space_group": "C2/m", "property": "refractive index and optical absorption", "method": {"name": "r²SCAN by independent particles, moved to HSE06's gap, without excitons, local fields, phonons or spin–orbit coupling", "program": "dft", "known_error": "In our tests on 54 crystals with direct gaps over 1.2 eV, it missed the refractive index measured below the gap by 3% on average, while Abbe numbers were about a quarter too high, and absorption near the edge was often only half the measured."}, "notes": ["Coordinates of k are in the reciprocal axes of the conventional cell.", "The remaining notes are on the crystal's structure and ground state.", "The gap in r²SCAN is typically 20 to 30% too narrow, by our tests."], "values": {"refractive_index_at_long_wavelengths": 1.74, "electronic_permittivity": 3.03, "refractive_index_at_589_nm": 1.76, "refractive_index_at_589_nm_by_polarisation": {"along b": 1.74, "at 14° from a": 1.76, "at 16° from c": 1.79}, "birefringence_at_long_wavelengths": 0.046, "birefringence_at_589_nm": 0.048, "abbe_number": 48, "onset_of_direct_absorption_at_1_per_μm_eV": 6.23, "onset_above_band_gap_eV": 0.83, "onset_of_direct_absorption_at_10_per_μm_eV": 6.74, "direct_absorption_at_589_nm_per_μm": 0, "efficiency_of_an_ideal_solar_cell_0.5_μm_thick_by_direct_absorption_percent": 0.0}, "structure": {"cell": {"a": 8.453, "b": 5.604, "c": 7.6, "beta": 92.16}, "sites": [["Sr", "2a", 0, 0, 0], ["Zr", "2c", 0, 0, 0.5], ["As", "4i", 0.3668, 0, 0.7289], ["O", "4i", 0.2377, 0, 0.5549], ["O", "4i", 0.2931, 0, 0.9268], ["O", "8j", 0.0197, 0.2511, 0.2941]], "relaxed_in": "r²SCAN", "starting_structure": "a calculated one, made by putting other elements into a structure from the Materials Project or the Crystallography Open Database and relaxing it with the learned potential PET-OMat"}, "ground_state": {"method": "r²SCAN", "program": "dft", "energy_above_hull_meV_per_atom": 14, "magnetic_order": "none"}, "notes_on_the_results": {"notes": ["Every transition is moved up by 1.22 eV, which makes the least direct gap 5.41 eV, as in HSE06. That is also its band gap.", "The transition across r²SCAN's least direct gap, at the zone-boundary point k = (1, 0, 0), is forbidden or nearly so: its Kane energy 2|p|²/m is under 0.01 eV. The first transition at that point whose mean Kane energy is 1 eV or more lies 1.65 eV higher.", "Direct absorption that is under 1 per μm, but can still matter in a thick piece, begins at the least direct gap of 5.41 eV.", "Some polarisation reaches 1 per μm at 6.09 eV, and at 6.39 eV all of them do, a spread of 0.30 eV. The first polarisation lies at 40° from a and the last at 36° from c, 88° apart.", "Up to 12 eV, the mean ε₂, smoothed, has 5 peaks, of which the lowest in energy and the most prominent are 3.0 at 7.4 eV, 3.2 at 8.4 eV, 3.0 at 9.0 eV and 3.3 at 10.3 eV.", "The onsets share the error of HSE06's gap. In our tests on crystals other than halides to which it gave 4 to 6 eV, HSE06 missed 14 measured band gaps by 0.4 eV on average, nearly always too narrow, and 28 edges of absorption by as much, either way."]}, "run_times": {"this_property": ["HSE06 single point with band energies (12 atoms, 36 k-points, bands at 5 k-points): 17 s on 16 vCPUs (AMD EPYC).", "r²SCAN single point with independent-particle optics, 2 runs (12 atoms, 96 k-points): 17 s (1 k-point for the optics, 32 empty bands) and 2.7 min (49 empty bands) on 4 vCPUs (AMD EPYC).", "Together these used 17 vCPU-minutes."]}}